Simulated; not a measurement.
{"step": "BH3* + F* → BH2* + HF*", "covered_by": "F*, 14 in the cell, or 12.8 a nm²", "face": "Ir(211)", "about": "Part of a network of reactions for the thermal atomic layer deposition of Ir on itself. The slab was cut from the crystal at rev-vdW-DF2's lattice (a = 3.859 Å), and is 8.5 Å thick, with its lowest 50% of atoms held. It has (111) terraces three atoms wide, between (100) steps. In rev-vdW-DF2's tests of this slab with Cl, CO and an adatom, a finer k-mesh than the energies' moved an energy of adsorption by up to 0.008 eV (0.4%), a wider cell (where the site was the same) by 0.009 eV (0.5%), and more held layers by 0.02 eV (1.2%), where the percentages are of those energies' mean size.", "method": "Plane-wave PAW DFT in our DFT code. rev-vdW-DF2 made the structures and vibrations, from starts that learned potentials proposed, and r²SCAN+rVV10, optB88-vdW and RPBE are single points on those structures. optB88-vdW is close kin to rev-vdW-DF2, so their agreement shows little. RPBE has no dispersion, so it binds large fragments too weakly, to the slab and to each other. A star marks what is adsorbed. Energies are electronic, with no zero-point energy unless they say so. PET-MAD ran with D3 dispersion. The slab is Ir72, with its lowest 36 atoms held, in a cell of 1.09 nm² by 25 Å, with a dipole correction. Its k-mesh is 2×2 shifted for structures and 3×3 shifted for energies, which are extrapolated from a Gaussian smearing of 0.2 eV. Each energy had a search for lower electronic states. rev-vdW-DF2's also tested for a magnet, and the other methods have spin only where it found one. In a bond or a structure the slab's atoms are marked (s) and the layer's (l), and z is from the slab's highest atom under the layer alone. Atoms count as bonded within 1.22 times the sum of their covalent radii plus 0.1 Å, and hollows of different stacking aren't told apart. Wavenumbers are with the slab held still, so by the reduced mass the stretch of a bond to one of its atoms is too low, by up to about half where that atom is much the lighter. The layer is held still too, so the stretch of a heavy atom's bond to one of its light atoms can be several times too low. The layer's copies are spectators, and whatever the equation names is added to them. Every structure has that same count, which stay whole on the slab but are arranged anew, and its energy is taken against the layer alone, as its own search arranged it, which needn't be the lowest way. What is added can squeeze the spectators into the rest of a small cell, which can cost more than on a wide face at this coverage. Only a metal atom that is added, bare or in a complex, may bond to spectators, and not if one of its ligands is their like. Any other bond to one counts as another species, and so as another step. Whether such a layer would form, or last at a process's temperature, isn't tested here. Each reactant and product is at its lowest found, in a cell of its own with the whole layer.", "the_layer_alone_in_rev-vdW-DF2": {"copies_by_their_bonds": {"F to 2 Ir": 8, "F to 1 Ir": 6}}, "search": "The learned potential PET-MAD began 18 scans and 40 guesses with the bonds half made, tried tops in 64 further arrangements of the spectators, and refined the lowest. A further search put DFT's top on the clean face among the spectators. Another search began from a low pose of BH3* that DFT had relaxed. DFT tried only the lowest few paths, and a lower one may exist. Moves between sites, of the spectators too, are taken to be faster than the step.", "known_errors": ["Against 15 barriers of small molecules on Ru, Rh, Ir and NiAl, derived from measurements (three are those of functionals that match molecular beams, one of them RPBE), the mean absolute error was 0.41 eV (46% of the mean size) in rev-vdW-DF2, 0.50 (55%) in r²SCAN+rVV10, 0.35 (39%) in optB88-vdW and 0.16 (18%) in RPBE. On average rev-vdW-DF2 put the 7 from the gas 0.56 eV (77%) too low, the 5 splittings on the surface 0.29 eV (31%) too low and the 3 recombinations 0.28 eV (22%) too high. In rev-vdW-DF2, 29 differences between them of over 0.2 eV (0.87 on average) were 58% off, and 86% had the right sign. So rev-vdW-DF2 missed our pass mark (0.2 eV and 25%, with differences under 50% off and 85% right in sign). RPBE met it. Trends between faces are barely tested. No measured case had a halogen, a precursor or a large ligand, or was on Mo or a silicide.", "That check is of clean faces. Among spectators only two values were checked, water's binding among O on Ru and CO's barrier to burning among O on Rh (with 0.44 of a layer, against the measured 0.5), and the mean absolute error was 0.18 eV (20% of the mean size) in rev-vdW-DF2, 0.33 (37%) in r²SCAN+rVV10, 0.18 (21%) in optB88-vdW and 0.27 (30%) in RPBE. These are too few for a pass.", "A lower arrangement may exist. A fragment that is no step's reactant has seldom had such a start.", "Of 161 random states and tops on covered faces, a search twice as long from another seed found one lower by over 0.1 eV for 29 (18%), by 1.12 eV at most, and only a higher one for 25. It found one for 1 of the 2 that had none.", "In 14 random cases with no spin in the narrower cells, VASP's r²SCAN+rVV10 gave the saddles' heights over their two ends within 0.008 eV of this program's on average (1.0% of their mean size), and 0.04 eV at worst."], "outcome": "The top is a saddle that was converged on DFT's forces, with a negative curvature along its mode. DFT relaxations from its two sides gave the structures before and after it. Those could stop at 0.05 eV/Å, so either may be a shelf and no true minimum.", "top_above_the_reactants_eV": {"covered": {"rev-vdW-DF2": 1.18, "r²SCAN+rVV10": 0.25, "optB88-vdW": 1.16, "RPBE": 1.9, "range": "1.65 eV, 147% of their mean size (0.93 eV without RPBE)"}, "clean": {"rev-vdW-DF2": 0.67, "r²SCAN+rVV10": 0.76, "optB88-vdW": 0.64, "RPBE": 0.58}}, "top_above_the_products_eV": {"covered": {"rev-vdW-DF2": 1.79, "r²SCAN+rVV10": 1.88, "optB88-vdW": 1.85, "RPBE": 1.89, "range": "0.10 eV, 5% of their mean size (0.09 eV without RPBE)"}, "clean": {"rev-vdW-DF2": 0.58, "r²SCAN+rVV10": 0.63, "optB88-vdW": 0.53, "RPBE": 0.65}}, "reaction_energy_eV": {"covered": {"rev-vdW-DF2": -0.61, "r²SCAN+rVV10": -1.63, "optB88-vdW": -0.68, "RPBE": 0.0, "range": "1.63 eV, 223% of their mean size (1.02 eV without RPBE)", "signs": "too near zero to tell"}, "clean": {"rev-vdW-DF2": 0.08, "r²SCAN+rVV10": 0.13, "optB88-vdW": 0.11, "RPBE": -0.07}}, "rise_of_the_top_from_the_clean_face_eV": {"rev-vdW-DF2": 1.73, "r²SCAN+rVV10": 1.43, "optB88-vdW": 1.86, "RPBE": 2.65, "range": "1.22 eV, 64% of their mean size (0.43 eV without RPBE)", "signs": "agree"}, "rates": {"about": "By transition-state theory, at kT/h over the highest in free energy of the top and the two sides, with no tunnelling, diffusion or count of equivalent paths. Where two fragments meet, a constant is per site, and is to be multiplied by both coverages. The adsorbate's atoms vibrate harmonically on a rigid slab, with imaginary modes and those under 50 cm⁻¹ raised to that, which understates the entropy of what is loosely bound. They leave out the layer's own vibrations and the entropy of its arrangements.", "°C": [200, 300, 400], "forward": {"rev-vdW-DF2_zero_point_change_to_the_top_eV": -0.08, "rev-vdW-DF2_prefactor_over_the_top_at_300_°C_per_s": "1.3e+13", "log10_rate_constant_per_s": {"rev-vdW-DF2": [1.4, 3.5, 5.0], "r²SCAN+rVV10": [11.3, 11.7, 11.9], "optB88-vdW": [1.5, 3.6, 5.1], "RPBE": [-6.3, -2.8, -0.4], "range": [17.6, 14.5, 12.3], "range_without_RPBE": [9.9, 8.2, 6.9]}}, "backward": {"rev-vdW-DF2_zero_point_change_to_the_top_eV": -0.13, "rev-vdW-DF2_prefactor_over_the_top_at_300_°C_per_s": "1.3e+13", "log10_rate_constant_per_s": {"rev-vdW-DF2": [-4.6, -1.5, 0.8], "r²SCAN+rVV10": [-5.6, -2.2, 0.1], "optB88-vdW": [-5.3, -2.0, 0.3], "RPBE": [-5.8, -2.4, 0.0], "range": [1.2, 0.9, 0.8], "range_without_RPBE": [1.0, 0.7, 0.7]}}}, "in_rev-vdW-DF2": {"apart": {"BH3*": "B to 3 Ir; H to 1 Ir (×3)", "F*": "F to 1 Ir", "BH2*": "B to 3 Ir; H to 1 Ir", "HF*": "F to 1 Ir"}, "along_the_path": {"before": {"eV_against_the_top_on_the_structures_mesh": -0.55, "parting_B1–H4_Å": 1.5, "forming_H4–F5_Å": 2.71, "bonded": "B to 3 Ir; H to 1 Ir (×2); F to 2 Ir"}, "top": {"eV_against_the_top_on_the_structures_mesh": 0.0, "parting_B1–H4_Å": 2.15, "forming_H4–F5_Å": 1.37, "bonded": "B to 3 Ir; H to 1 Ir (×2); F to 1 Ir"}, "after": {"eV_against_the_top_on_the_structures_mesh": -1.35, "parting_B1–H4_Å": 3.45, "forming_H4–F5_Å": 0.96, "bonded": "B to 3 Ir; H to 1 Ir"}}, "at_the_top": {"bonds_to_the_slab_Å": {"B1–Ir(s)": [2.14, 2.15, 2.2], "H2–Ir(s)": [1.66], "H4–Ir(s)": [1.75], "F5–Ir(s)": [2.12]}, "own_bonds_Å": {"B1–H2": 1.52, "B1–H3": 1.2}, "bader_charge_e": 0.13, "bader_charges_e": {"B1": 0.94, "H2": -0.1, "H3": -0.48, "H4": 0.3, "F5": -0.54}, "work_function_eV": {"the_layer_alone": 7.7, "with_it": 7.58}, "wavenumbers_cm-1": "886i 145 250 337 344 426 551 603 629 671 725 894 1195 1902 2560", "to_the_nearest_spectators_Å": ["F5–F(l) 2.57", "H2–F(l) 2.68", "H2–F(l) 2.81"], "structure_Å": "B1 0.00 0.00 0.36; H2 1.44 -0.32 0.73; H3 -0.39 -0.32 1.45; H4 -0.19 2.06 0.95; F5 0.22 3.04 1.81; Ir(s) -0.62 -0.78 -1.55; Ir(s) -0.24 1.79 -0.79; Ir(s) 1.85 0.10 -0.83; Ir(s) 0.09 4.21 0.04; F(l) -1.04 5.26 1.47; F(l) 3.01 1.68 1.60; F(l) 3.65 -2.02 1.02"}}, "notes": ["HF* is bound differently on the clean face (no bond to the slab), so the two faces' values are of unlike states.", "On the clean face, the B–H distance is already 1.59 Å in the minimum before the saddle, which is past what counts as a bond. "], "doubts": ["Some of these results are doubtful; see the notes after them."], "notes_on_the_results": {"doubts": ["In rev-vdW-DF2 2 of 3 starts of BH3* on the clean face didn't stay as they were. The lowest of those became BH* + 2 H*, 1.56 eV below the given state, which may be short-lived.", "BH2* is 0.37 eV higher in rev-vdW-DF2 in the lowest pose found with no bond past the usual limit.", "In rev-vdW-DF2 1 of 3 starts of BH2* on the clean face didn't stay as they were. The lowest of those became BH* + H*, 0.32 eV below the given state, which may be short-lived.", "In rev-vdW-DF2 2 of 6 starts of HF* didn't stay as they were. The lowest of those bonded to a spectator, or changed or pushed off one, 0.01 eV below the given state, which may be short-lived."]}, "run_times": ["a search for a fragment's layers with the learned potential PET-MAD (98 atoms): 3,313 s on 16 vCPUs (AMD EPYC).", "anneals by molecular dynamics, and relaxations with a learned potential, and not DFT (86 atoms): 99 s on one shared H100.", "relaxations with a learned potential, and not DFT (86 atoms): 2 s on one shared H100.", "rev-vdW-DF2 relaxation of a slab in our DFT code, 5 runs (86 atoms): 66 to 292 s each on 16 vCPUs (AMD EPYC, Intel Xeon).", "rev-vdW-DF2 single point on a slab in our DFT code, with a search for lower electronic states, 3 runs (86 to 91 atoms): 36 to 897 s each on 16 vCPUs (AMD EPYC, Intel Xeon).", "a search for a fragment's poses with the learned potential PET-MAD (76 atoms): 160 s on 16 vCPUs (AMD EPYC).", "a search for a step's saddles with the learned potential PET-MAD, 4 runs (77 to 91 atoms): 1,393 to 1,748 s each on 16 vCPUs (Intel Xeon).", "a search for a fragment's poses among spectators with the learned potential PET-MAD (90 atoms): 350 s on 16 vCPUs (AMD EPYC).", "rev-vdW-DF2 search for a saddle and its ends in our DFT code, with the learned potential PET-MAD choosing the steps, 3 runs (91 atoms): 466 to 1,618 s each on 16 vCPUs (AMD EPYC, Intel Xeon).", "r²SCAN+rVV10 single point on a slab in our DFT code, with a search for lower electronic states, 2 runs (86 to 91 atoms): 187 to 328 s each on 16 vCPUs (AMD EPYC, Intel Xeon).", "optB88-vdW single point on a slab in our DFT code, with a search for lower electronic states, 2 runs (86 to 91 atoms): 59 to 60 s each on 16 vCPUs (AMD EPYC).", "RPBE single point on a slab in our DFT code, with a search for lower electronic states, 2 runs (86 to 91 atoms): 53 to 115 s each on 16 vCPUs (AMD EPYC, Intel Xeon).", "rev-vdW-DF2 force constants of an adsorbate by finite differences in our DFT code (91 atoms): 1,086 s on 16 vCPUs (Intel Xeon)."]}